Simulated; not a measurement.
{"formula": "AgCr3O9", "space_group": "C222_1", "property": "Bader charges", "method": {"name": "r²SCAN+U (U = 1 eV on Cr), with Bader's analysis of the density", "program": "our DFT code", "known_error": "In our tests on over 100 crystals, our DFT code's and VASP's mean charges of an element differed by 0.01 e in the median, and by about 0.3 e at most, in perchlorates, where our DFT code's match a calculation with all the electrons."}, "notes": ["Sites are numbered by element in the order of the structure's list, and are given only where an element's atoms differ by 0.05 e or more.", "A Bader charge is not an oxidation state: in a salt it's usually smaller, and in an alloy it also counts how the atoms share the space.", "Our own script averages the atoms' charges, and gives any maximum of the density on a bond between two like atoms of a non-metal or metalloid to those atoms.", "Electrons between the atoms, as in an electride, count as an atom's unless the density has a maximum there.", "The remaining notes are on the crystal's structure and ground state.", "r²SCAN+U can choose the wrong magnetic order, or give one to a crystal that really has none."], "caution": "The crystal's structure or ground state is in some doubt; see the notes after the results.", "structure": {"cell": {"a": 9.786, "b": 10.637, "c": 7.561}, "sites": [["Ag", "4a", 0.176, 0, 0], ["Cr", "4a", 0.7031, 0, 0], ["Cr", "8c", 0.0254, 0.293, 0.4654], ["O", "4b", 0, 0.346, 0.25], ["O", "8c", 0.006, 0.1462, 0.0199], ["O", "8c", 0.1016, 0.379, 0.9199], ["O", "8c", 0.1746, 0.3354, 0.5319], ["O", "8c", 0.2066, 0.0413, 0.6636]], "relaxed_in": "r²SCAN+U (U = 1 eV on Cr)", "starting_structure": "a calculated one from the Alexandria database"}, "values": {"mean_charges_e": {"Ag": 0.98, "Cr": 2.16, "O": -0.83}, "charges_of_unlike_sites_e": {"O1": -0.98, "O2": -0.77, "O3": -0.96, "O4": -0.8, "O5": -0.71}, "mean_basin_volumes_Å3": {"Ag": 18.5, "Cr": 7.7, "O": 17.0}}, "ground_state": {"method": "r²SCAN+U", "program": "our DFT code", "energy_above_hull_meV_per_atom": 112, "magnetic_order": "ferromagnetic"}, "notes_on_the_results": {"notes": ["The remaining notes are on the crystal's structure and ground state.", "The crystal comes out as a metal with its U, which suits insulators: a U favours moments, and an order of charges or orbitals that would open a gap can be missed."]}, "run_times": {"this_property": ["Our DFT code, r²SCAN+U single point with Bader charges (26 atoms, 240 k-points, spin-polarised): 1.9 min on 16 vCPUs (AMD EPYC)."]}}